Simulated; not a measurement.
{"formula": "PbZrO3", "space_group": "Pbam", "property": "surface energy and band edges", "of": {"face": "(0 1 0)", "termination": "half a plane of O, with O at 1.14 Å beneath it as cut"}, "method": {"name": "r²SCAN on a slab, with HSE06 for the band edges that are marked so", "program": "dft", "known_error": "In our tests on ten faces, ionisation energies were on average 0.4 eV off in HSE06 and 0.8 in r²SCAN, and up to 1.1 and 1.7 too low (MgO), and seven faces' affinities 0.3 and 0.4 eV off on average, and up to 0.9 and 1.2; the surface energy is untested."}, "notes": ["The cut leaves half of one plane on each side, and a face that ends in a whole plane can have very different values.", "The slab is bare and stoichiometric. A learned potential (PET-OMat) chose its cut and starting positions, from which r²SCAN relaxed it, with its middle held. A reconstruction may have been missed.", "The remaining notes are on the crystal's structure and ground state.", "The gap in r²SCAN is typically 20 to 30% too narrow, by our tests.", "With spin–orbit coupling a gap in r²SCAN is usually too narrow, so it needn't be nearer the real one than the gap without."], "caution": "The crystal's structure or ground state is in some doubt; see the notes after the results.", "structure": {"cell": {"a": 5.915, "b": 11.827, "c": 8.219}, "sites": [["Pb", "4g", 0.2032, 0.1298, 0], ["Pb", "4h", 0.1942, 0.1237, 0.5], ["Zr", "8i", 0.2398, 0.376, 0.2504], ["O", "4e", 0, 0, 0.2966], ["O", "4f", 0, 0.5, 0.2691], ["O", "4g", 0.1987, 0.9036, 0], ["O", "4h", 0.2235, 0.8446, 0.5], ["O", "8i", 0.0326, 0.2383, 0.2201]], "relaxed_in": "r²SCAN", "starting_structure": "a measured one from the Crystallography Open Database", "slab": {"atoms": 80, "thickness_A": 23.7, "surface_cell": {"a": 5.92, "b": 8.22, "gamma": 90.0}}}, "values": {"surface_energy_J_per_m2": 1.04, "ionisation_energy_eV": 5.86, "electron_affinity_eV": 2.6, "ionisation_energy_hse06_eV": 6.27, "electron_affinity_hse06_eV": 2.43, "gap_at_face_eV": 3.26, "tensile_surface_stress_averaged_over_directions_N_per_m": 0.2, "outer_atoms_move_out_from_slab_middle_A": {"O": {"least": -0.4, "greatest": 0.02}}}, "ground_state": {"method": "r²SCAN", "program": "dft", "energy_above_hull_meV_per_atom": 34, "magnetic_order": "none"}, "notes_on_the_results": {"notes": ["Relaxing forms new Pb–O bonds of 2.22 Å in place of severed ones.", "The cut breaks 8.2 Pb–O (2.50 to 2.67 Å) and 8.2 Zr–O (2.05 to 2.16 Å) bonds per nm², besides 4.1 Pb–O (3.00 Å) contacts, for the two new faces together.", "The values leave out spin–orbit coupling, which takes the crystal's gap from 3.26 to 2.96 eV, and can move both band edges.", "Another cut of this face gives 1.13 J/m².", "The remaining notes are on the crystal's structure and ground state.", "The ground state's band edges weren't searched for again with spin–orbit coupling, so its gap with that may be too wide."]}, "run_times": {"this_property": ["The learned potential PET-OMat, first guess at the structure, which DFT may not use (40 atoms): 10 s on 4 vCPUs (AMD EPYC).", "The learned potential PET-OMat, screening and relaxations of candidate slabs, 4 runs: from 2.4 min (at most 128 atoms, 1 face) to 8.7 min (at most 128 atoms, 12 faces) on 16 vCPUs (AMD EPYC), summing to 19 min.", "r²SCAN single point, 16 runs: from 10 s (40 atoms, 6 k-points, cell with vacuum) to 4.3 min (120 atoms, 8 k-points, cell with vacuum) on 16 vCPUs, summing to 24 min.", "r²SCAN single point, 4 runs (40 atoms): from 25 s (24 k-points) to 73 s (12 k-points, cell with vacuum) on 4 vCPUs (AMD EPYC), summing to 3.0 min.", "r²SCAN relaxation in a fixed cell, 10 runs (6 k-points, cell with vacuum): from 69 s (40 atoms, 6 steps) to 14 min (120 atoms, 11 steps) on 16 vCPUs, summing to 77 min.", "r²SCAN single point with band energies, 5 runs (cell with vacuum): from 3.4 min (80 atoms, 12 k-points, bands at 29 k-points) to 16 min (120 atoms, 8 k-points, bands at 18 k-points) on 16 vCPUs, summing to 43 min.", "r²SCAN single point with band energies (40 atoms, 18 k-points, bands at 1 k-point): 32 s on 4 vCPUs (AMD EPYC).", "HSE06 single point with band energies (40 atoms, 18 k-points, bands at 1 k-point): 3.2 min on 32 vCPUs (AMD EPYC).", "HSE06 single point, 4 runs (6 k-points, cell with vacuum): from 7.8 min (40 atoms) to 3.3 h (80 atoms) on 16 vCPUs, summing to 6.4 h.", "HSE06 single point (80 atoms, 3 k-points, cell with vacuum): 14 min on 32 vCPUs (AMD EPYC).", "Together these used 156 vCPU-hours.", "These runs were for 5 cuts of its faces together."]}}